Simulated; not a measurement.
{"formula": "Ba3MgSb2O9", "space_group": "P6_3/mmc", "property": "relaxed structure and ground state", "method": {"name": "PBE0", "program": "dft", "in_general": "The crystal is relaxed with density functional theory in a plane-wave PAW code, using PBE0, a hybrid functional with a quarter of exact exchange, with spin. DFT starts from a learned potential's guess (PET-MAD or PET-OMat) where that lies near the starting structure, and from the starting structure too where the guess goes far. A few collinear magnetic orders are tried wherever a moment survives, and the relaxation keeps the starting symmetry unless such an order lowers it. All this is at 0 K, for perfectly ordered crystals, without zero-point energy, spin–orbit coupling, a Hubbard U or long-range dispersion forces. Here r²SCAN relaxes each crystal first and searches its magnetic orders. PBE0 then relaxes it again on a coarser k-mesh, and its energy is corrected to the usual mesh by the change that r²SCAN shows between the two. In HSE06, where we tested it, that leaves an error of about 2 meV per atom in an insulator, and up to 20 in a metal. Where both functionals give a crystal no moments and a gap of over 0.15 eV, and r²SCAN shows that the coarser mesh displaces its structure, that is corrected in the same way."}, "structure": {"cell": {"a": 5.85, "c": 14.447}, "sites": [["Ba", "2b", 0, 0, 0.25], ["Ba", "4f", "1/3", "2/3", 0.0884], ["Mg", "2a", 0, 0, 0], ["Sb", "4f", "1/3", "2/3", 0.6515], ["O", "6h", 0.5192, 0.0384, 0.25], ["O", "12k", 0.1697, 0.3394, 0.5841]], "relaxed_in": "PBE0", "starting_structure": "a measured one from the Crystallography Open Database", "before_relaxation": {"space_group": "P6_3/mmc", "cell": {"a": 5.844, "c": 14.409}, "sites": [["Ba", "2b", 0, 0, 0.25], ["Ba", "4f", "1/3", "2/3", 0.0911], ["Mg", "2a", 0, 0, 0], ["Sb", "4f", "1/3", "2/3", 0.6507], ["O", "6h", 0.5192, 0.0384, 0.25], ["O", "12k", 0.1695, 0.339, 0.5839]]}}, "values": {"volume_Å3_per_atom": 14.27, "density_g_per_cm3": 6.39, "formation_energy_eV_per_atom": -2.364, "band_gap_eV": 5.68, "least_direct_gap_eV": 5.68, "magnetic_order": "none"}, "measured": ["Measured at an unlisted temperature: a = 5.844 Å and c = 14.409 Å (Lufaso et al., Chemistry of Materials, 2005; COD 4000604). The relaxed volume is 0.5% larger. In the measured cell, the relaxed fractional coordinates put every atom within 0.04 Å of its measured place."], "notes_on_the_results": {"notes": ["Relaxed Ba₃MgSb₂O₉: space group P6_3/mmc, 30 atoms in the primitive cell, 14.27 Å³ per atom, 6.39 g/cm³", "Neighbours: Ba1 has 12 O (6 at 2.93 and 6 at 2.95 Å) [BaO₁₂ anticuboctahedron]. Ba2 has 12 O (6 at 2.93, 3 at 2.99 and 3 at 3.00 Å) [BaO₁₂ cuboctahedron]. Mg has 6 O at 2.11 Å [MgO₆ octahedron]. Sb has 6 O (3 at 1.92 and 3 at 2.06 Å) [SbO₆ octahedron, angles 78 to 97°]. O1 has 2 Sb at 2.06 Å (87° apart) and 4 Ba (2 at 2.93 and 2 at 3.00 Å). O2 has 1 Sb at 1.92 Å, 1 Mg at 2.11 Å and 4 Ba (2 at 2.93, 1 at 2.95 and 1 at 2.99 Å). The shortest Sb–Sb distance is 2.85 Å, Ba–Sb 3.47 Å and Ba–Mg 3.61 Å.", "Formation energy: −2.364 eV per atom, from bcc Ba (space group Im-3m), hcp Mg (space group P6_3/mmc), rhombohedral Sb (space group R-3m) and O₂ molecules.", "Magnetism: no moments.", "r²SCAN had relaxed the crystal to 14.33 Å³ per atom.", "Band gap (PBE0): 5.68 eV, direct, at Γ. On this structure r²SCAN's gap is 3.92 eV, and direct."]}, "run_times": {"this_calculation": ["r²SCAN single point, 2 runs (30 atoms): 11 s (18 k-points) and 31 s (32 k-points, spin-polarised) on 4 vCPUs (Intel Xeon).", "r²SCAN single point, 2 runs (30 atoms, 147 k-points): 6 to 13 s each on 16 vCPUs.", "r²SCAN relaxation (30 atoms, 32 k-points, 6 steps): 14 s on 16 vCPUs (Intel Xeon).", "PBE0 relaxation (30 atoms, 18 k-points, 5 steps): 3.3 min on 16 vCPUs (Intel Xeon).", "r²SCAN single point with band energies (30 atoms, 32 k-points, bands at 40 k-points): 28 s on 16 vCPUs (Intel Xeon).", "r²SCAN single point with band energies (30 atoms, 32 k-points, bands at 3 k-points): 12 s on 4 vCPUs (Intel Xeon).", "PBE0 single point with band energies (30 atoms, 32 k-points, bands at 1 k-point): 82 s on 16 vCPUs (Intel Xeon).", "Together these used 95 vCPU-minutes."]}}